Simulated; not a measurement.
{"formula": "Ge", "space_group": "Fd-3m", "property": "sound speeds, the Debye temperature, and rough estimates of the thermal conductivity", "method": {"name": "Christoffel's equation for sound, starting from the crystal as relaxed in BLYP", "program": "dft", "run_in": "BLYP", "by_quantity": ["Debye temperature, longitudinal speed of sound, transverse speed of sound: BLYP, from the elastic constants"], "in_general": "The elastic constants, from strained cells in the ground state's own method, give the speeds and the Debye temperature. Cahill's model gives the conductivity of a glass, and Slack's formula a rough one for the crystal, with no scattering calculated and the anharmonicity guessed from Poisson's ratio. In our test on 51 measured crystals, with r²SCAN's elastic constants, Slack's was typically off by a factor of 2.6, either way. The ground state's own program gives the stresses. Our own scripts fit the elastic constants to them, and apply the published formulas."}, "structure": {"origin_choice": 2, "cell": {"a": 5.884}, "sites": [["Ge", "8a", 0.125, 0.125, 0.125]], "relaxed_in": "BLYP", "starting_structure": "a measured one from the Crystallography Open Database"}, "values": {"longitudinal_sound_speed_of_a_polycrystal_in_km/s": 4.61, "shear_sound_speed_of_a_polycrystal_in_km/s": 2.92, "Debye_mean_of_the_sound_speeds_in_km/s": 3.19, "highest_sound_speed_in_any_direction_in_km/s": 4.85, "lowest_sound_speed_in_any_direction_in_km/s": 2.54, "acoustic_impedance_of_a_polycrystal_in_MRayl": 21.8, "Debye_temperature_from_the_elastic_constants_in_K": 323, "least_lattice_thermal_conductivity_at_300_K_by_Cahill's_model_in_W/(m_K)": 0.63, "lattice_thermal_conductivity_at_300_K_by_Slack's_formula_in_W/(m_K)": null}, "notes_on_the_results": {"notes": ["Sound, from the elastic constants by the DFT code's BLYP: in a polycrystal 4.61 km/s lengthwise and 2.92 in shear, from a bulk modulus of 46.9 GPa, a shear modulus of 40.3 GPa and a density of 4.74 g/cm³. Its acoustic impedance is 21.8 MRayl.", "The three waves' speeds in km/s are 4.30, 3.19 and 3.19 along a. Over all directions they range from 2.54 to 4.85.", "Debye temperature: 323 K, from a mean speed of 3.19 km/s, which is over the single crystal's directions and weights the slowest waves most.", "Cahill's model gives 0.63 W/(m K) at 300 K for the conductivity that its lattice would have as a glass, which is roughly the least that it could have.", "In BLYP it is a metal, whose electrons carry and scatter heat, so Slack's estimate is left out."]}, "run_times": {"this_calculation": ["BLYP relaxation in a fixed cell for the elastic constants, 2 runs (2 atoms, 20×20×20 k-mesh, 3 steps): 9 to 25 s each on 16 vCPUs (Intel Xeon)."]}}